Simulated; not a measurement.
{"formula": "Ca3BiAs", "space_group": "Pmmn", "property": "electric field gradients and quadrupole couplings", "method": {"name": "r²SCAN+rVV10", "program": "dft", "known_error": "In our tests on 74 crystals, 83 quadrupole couplings of various elements lay typically 10% from the measured ones, and within 25% four times in five, though small ones can be far off."}, "notes": ["The gradients are for atoms at rest. Vzz is the tensor's principal value of largest size. A coupling is the size of eQVzz/h, for the isotope's tabulated quadrupole moment Q (Stone, IAEA, INDC(NDS)-0833, 2021, and for Bi arXiv:2503.19488). A site's number counts its element's sites in the structure's order. The gradients are calculated with harder PAW data than usual, which can change the gradients at elements other than Bi by about a tenth.", "Spin–orbit coupling is left out, which can move the gradients at and beside Bi. In our tests it moved some heavy elements' by next to nothing, and Bi's in Bi₂Se₃ by over half.", "The remaining notes are on the crystal's structure and ground state.", "Without spin–orbit coupling, the gap in r²SCAN+rVV10 of a compound of Pb, Bi or Po can be far wider than the real one, as it is in PbTe and Bi₂Te₃.", "With spin–orbit coupling a gap in r²SCAN+rVV10 is usually too narrow, so it needn't be nearer the real one than the gap without."], "caution": "Some of these results are doubtful; see the notes after them.", "structure": {"origin_choice": 2, "cell": {"a": 4.583, "b": 7.231, "c": 9.14}, "sites": [["Ca", "2a", 0.25, 0.25, 0.0728], ["Ca", "4e", 0.25, 0.0098, 0.6611], ["Bi", "2b", 0.25, 0.75, 0.1514], ["As", "2a", 0.25, 0.25, 0.3951]], "relaxed_in": "r²SCAN+rVV10", "starting_structure": "a calculated one from the Alexandria database"}, "values": {"sites": {"Ca1": {"Vzz_1e21_V_per_m2": -2.75, "asymmetry": 0.85, "isotope": "43Ca", "quadrupole_coupling_size_MHz": 2.71, "highest_NQR_line_MHz": 0.536}, "Ca2": {"Vzz_1e21_V_per_m2": 1.71, "asymmetry": 0.48, "isotope": "43Ca", "quadrupole_coupling_size_MHz": 1.69, "highest_NQR_line_MHz": 0.353}, "Bi": {"Vzz_1e21_V_per_m2": -22.8, "asymmetry": 0.18, "Vzz_axis": "along a", "isotope": "209Bi", "quadrupole_coupling_size_MHz": 233, "highest_NQR_line_MHz": 38.7}, "As": {"Vzz_1e21_V_per_m2": -2.57, "asymmetry": 0.96, "isotope": "75As", "quadrupole_coupling_size_MHz": 19.3, "highest_NQR_line_MHz": 11.1}}}, "ground_state": {"method": "r²SCAN+rVV10", "program": "dft", "energy_above_hull_meV_per_atom": 0, "magnetic_order": "none"}, "notes_on_the_results": {"notes": ["By Löwdin's projections, Bi's p orbital along the axis of Vzz holds 1.44 electrons, and the two across it 1.40 each on average. These counts move charge from anions to cations, so they compare only between sites with like neighbours, and to about 0.03 electron. In our tests an imbalance of under 0.2 electron followed the gradient poorly.", "Where the asymmetry is near 1, Vzz's sign and axis say little."]}, "run_times": {"this_property": ["r²SCAN+rVV10 single point with electric field gradients (10 atoms, 120 k-points, 800 eV cutoff): 49 s on 4 vCPUs (AMD EPYC).", "r²SCAN+rVV10 single point (10 atoms, 120 k-points): 40 s on 4 vCPUs (AMD EPYC).", "Together these used 5.9 vCPU-minutes."]}}